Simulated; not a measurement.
{"formula": "ZnGa2O4", "space_group": "Fd-3m", "property": "point defect", "of": {"defect": "N on O's site"}, "method": {"name": "HSE06 supercell at one k-point, with the atoms held where r²SCAN left them after a search in PBEsol, and corrected for its size", "program": "VASP 6.6.1, with our DFT code for the band gap and the permittivities, and pydefect 0.10.1 for the correction", "known_error": "Only two deep acceptors' levels were checked, which were 0.06 and 0.13 eV deeper than measured."}, "notes": ["Only the nearest neighbours are listed, so longer bonds may be left out.", "The remaining notes are on the crystal's structure and ground state.", "The gap in r²SCAN is typically 20 to 30% too narrow, by our tests."], "caution": "Some of these results are doubtful; see the notes after them.", "values": {"host_band_gap_eV": 4.4, "stable_charges": [3, 2, 0, -1], "further_charges_may_be_stable": true, "transition_levels": [{"charges": "+3/+2", "above_valence_band_eV": 0.8, "below_conduction_band_eV": 3.6}, {"charges": "+2/0", "above_valence_band_eV": 1.27, "below_conduction_band_eV": 3.13}, {"charges": "0/-1", "above_valence_band_eV": 1.94, "below_conduction_band_eV": 2.46}]}, "structure": {"origin_choice": 2, "cell": {"a": 8.328}, "sites": [["Zn", "8a", 0.125, 0.125, 0.125], ["Ga", "16d", 0.5, 0.5, 0.5], ["O", "32e", 0.2616, 0.2616, 0.2616]], "relaxed_in": "r²SCAN", "starting_structure": "a calculated one from the Materials Project"}, "ground_state": {"method": "r²SCAN", "program": "our DFT code", "energy_above_hull_meV_per_atom": 0, "magnetic_order": "none"}, "notes_on_the_results": {"notes": ["Charges from +3 to −1 were calculated, in a supercell of 84 atoms whose images lie 10.2 Å apart. There, at one mean-value k-point, away from Γ, VASP relaxed 15 defect structures with PBEsol, and then, with r²SCAN, the best at each charge that the defect held. A relaxation stops, often at its first step in the second functional, once it is predicted to gain under 4 meV more in the first or 8 meV in the second, and that gain is counted. One that runs out of steps may have up to 50 meV left. The size correction (after Kumagai and Oba) uses a static permittivity of 10.5.", "VASP then ran HSE06 on five of the defect's structures and on the perfect cell, with the atoms held. Those are the states that were stable in r²SCAN or might become so, and the hybrid hasn't tested any other charge. The valence-band top is the perfect cell's highest level, moved by r²SCAN's step from its k-point to the true top, and the gap of 4.4 eV is HSE06's by our DFT code.", "As the Fermi level rises through the gap, the defect's charge goes from +3 to +2, then 0, then −1. (+3/+2) lies 0.80 eV above the valence-band top and 3.60 eV below the conduction-band bottom. (+2/0) lies 1.27 eV above the valence-band top and 3.13 eV below the conduction-band bottom. It takes more than one electron at once, but there the charge +1 lies 0.09 eV higher, so near that a negative U isn't shown. (0/−1) lies 1.94 eV above the valence-band top and 2.46 eV below the conduction-band bottom.", "Counting from the valence-band top, the study from r²SCAN's energies, in the same gap, has (+3/+2) at 0.60 eV; (+2/+1) at 0.91 eV; (+1/0) at 1.34 eV; (0/−1) at 2.08 eV.", "At a charge of −1, it has 1 Zn at 1.90 Å and 3 Ga at 1.93 Å, where O had 1 Zn at 1.97 Å and 3 Ga at 1.99 Å. At a charge of 0, with one unpaired electron and 63% of the atoms' spin on one N, it has 1 Zn at 1.92 Å and 3 Ga at 1.97 to 2.07 Å, where O had 1 Zn at 1.97 Å and 3 Ga at 1.99 Å. At a charge of +2, with one unpaired electron and 68% of the atoms' spin on one N, it has 1 O at 1.43 Å, 1 Zn at 1.98 Å and 1 Ga at 2.03 Å, where O had 1 Zn at 1.97 Å and 3 Ga at 1.99 Å, and lies 0.9 Å off the site, and one O atom has moved 0.8 Å towards the defect's site. At a charge of +3, it has 2 O at 1.38 to 1.62 Å and 2 Ga at 1.87 to 2.17 Å, where O had 1 Zn at 1.97 Å and 3 Ga at 1.99 Å, and lies 1.5 Å off the site, and one Ga atom has moved 0.8 Å off its site.", "HSE06 often makes so wide a gap too narrow, by a few tenths of an eV or, in the widest, by over 2 eV, so levels may lie further from one edge or both than is given, and one just inside the true gap may be missed.", "The remaining notes are on the crystal's structure and ground state.", "Learned potentials relaxed some other structures of this formula and put them higher, and DFT didn't calculate them, so one may still be lower."]}, "run_times": {"this_property": ["Our DFT code, r²SCAN single point (14 atoms, 4×4×4 k-mesh): 5 s on 4 vCPUs (Intel Xeon Platinum 8259CL).", "Our DFT code, HSE06 single point with band energies (14 atoms, 4×4×4 k-mesh, bands at 1 k-point): 22 s on 16 vCPUs (AMD EPYC).", "Our DFT code, r²SCAN single point with band energies (14 atoms, 5×5×5 k-mesh, bands at 4 k-points): 6 s on 4 vCPUs (AMD EPYC).", "Our DFT code, r²SCAN DFPT Γ-point phonons, permittivity and Born charges with their ground state (14 atoms, 4×4×4 k-mesh, 4×4×4 k-mesh for the density and further k-points of its own for the field's response): 13 s on 16 vCPUs (AMD EPYC).", "pydefect, finite-size charge corrections, 21 runs: 2 to 3 s each on 4 vCPUs, summing to 49 s.", "Its runs, timed or not, include those on the perfect crystal, and the semilocal search for the defect's structures."]}}